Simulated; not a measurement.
{"formula": "Cr3Pt12In", "space_group": "P4/mmm", "property": "relaxed structure and formation energy", "method": {"name": "r²SCAN", "program": "our DFT code", "known_error": "On magnetic metals in our tests, it missed measured formation enthalpies by 0.08 eV per atom and volumes by 2% on average. Its competing phases and elements may have used any of our builds. Put on one zero, their energies agreed within 0.13 meV per atom in nine of ten, but about one magnetic run in fifty ended in another state."}, "notes": ["A learned potential took the relaxation's first steps, and DFT finished it. No distortion of lower symmetry was looked for, except any that an order of spins or orbitals brings, so the crystal may be unstable against one.", "The values with spin–orbit coupling rest on a further run, with no atom moved and the spins started along c. All the others leave it out. In our tests on six compounds, our DFT code and VASP differed by 0.01 eV per atom on average in the coupling's effect on the formation energy.", "The hull is built from a list of measured and predicted phases of these elements, in the same method. Most of those were relaxed by a learned potential and then loosely by DFT, which in a few left the potential's cell as it was.", "In our tests the cohesive energies of 22 transition metals missed by 0.4 eV per atom on average, and a compound carries its elements' errors in proportion.", "The states at the Fermi level are averaged over about 0.1 eV.", "A label such as Cr1 counts that element's sites, in the structure's order.", "Our list of phases has no other structure of this formula, so none was compared.", "r²SCAN puts the magnetic metals Cr, Fe and Co too low in energy beside many of their compounds, so one that has been made can seem unstable, most of all where that element is among its competing phases. In our tests, the formation energies of CoSb, Co₂P, Zr₂Co, HfCo₂, FeGe, FeSi and Cr₃Si lay about 0.1 to 0.2 eV per atom above measured ones, but those of Pt's alloys with Cr or Fe (CrPt₃, FePt, FePt₃ and Fe₃Pt) lay about as far below.", "r²SCAN can give a metal moments that are too large, or that the real one lacks, and can choose the wrong order."], "caution": "Some of these results are doubtful; see the notes after them.", "values": {"formation_energy_eV_per_atom": -0.357, "energy_above_hull_meV_per_atom": 2, "cohesive_energy_eV_per_atom": 5.42, "band_gap_eV": 0.0, "states_at_fermi_level_per_eV_per_atom": 1.1, "unenhanced_sommerfeld_coefficient_mJ_per_K2_per_mol_of_atoms": 2.59, "density_g_per_cm3": 17.87, "volume_Å3_per_atom": 15.17, "magnetic_order": "antiferromagnetic", "kind_of_order_is_decided_in_this_method": true, "net_moment_μB_per_formula_unit": 0.0, "formation_energy_with_spin_orbit_eV_per_atom": -0.338, "band_gap_with_spin_orbit_eV": 0.0, "states_at_fermi_level_with_spin_orbit_per_eV_per_atom": 1.05, "dimensions_of_bonding": 3, "is_polar": false, "nearest_neighbours_Å": {"Cr–Pt": 2.74, "Pt–Pt": 2.74, "Pt–In": 2.78}, "neighbours": {"Cr1 and Cr2": "12 Pt at 2.74 to 2.78 Å [cuboctahedron]", "Pt1, Pt3 and Pt4": "8 Pt at 2.74 to 2.78 Å and 4 Cr at 2.75 to 2.78 Å [cuboctahedron]", "Pt2": "4 In at 2.78 Å and 8 Pt at 2.86 Å [cuboctahedron]", "Pt5": "2 Cr at 2.74 Å, 8 Pt (2 at 2.74, 4 at 2.78 and 2 at 2.86 Å) and 2 In at 2.86 Å [cuboctahedron]", "In": "12 Pt (4 at 2.78 and 8 at 2.86 Å) [cuboctahedron]"}, "shortest_distances_of_other_pairs_Å": {"Cr–Cr": 3.86, "In–In": 3.93, "Cr–In": 4.0}, "lowest_mixture_of_other_formulas": [{"formula": "CrPt3", "space_group": "Pm-3m", "share_of_atoms": 0.75, "formation_energy_eV_per_atom": -0.334, "structure_is_from": "the Materials Project"}, {"formula": "Pt3In", "space_group": "Pm-3m", "share_of_atoms": 0.25, "formation_energy_eV_per_atom": -0.433, "structure_is_from": "the Materials Project"}], "energy_above_that_mixture_meV_per_atom": 2}, "structure": {"cell": {"a": 3.93, "c": 15.714}, "sites": [["Cr", "1a", 0, 0, 0], ["Cr", "2g", 0, 0, 0.2457], ["Pt", "1c", 0.5, 0.5, 0], ["Pt", "1d", 0.5, 0.5, 0.5], ["Pt", "2h", 0.5, 0.5, 0.2456], ["Pt", "4i", 0, 0.5, 0.123], ["Pt", "4i", 0, 0.5, 0.3676], ["In", "1b", 0, 0, 0.5]], "relaxed_in": "r²SCAN", "before_relaxation": {"source": "a guess, made by putting other elements into a known structure and scaling its cell", "space_group": "P4/mmm", "cell": {"a": 3.944, "c": 15.803}, "sites": [["Cr", "1a", 0, 0, 0], ["Cr", "2g", 0, 0, 0.2492], ["Pt", "1c", 0.5, 0.5, 0], ["Pt", "1d", 0.5, 0.5, 0.5], ["Pt", "2h", 0.5, 0.5, 0.2504], ["Pt", "4i", 0, 0.5, 0.125], ["Pt", "4i", 0, 0.5, 0.3749], ["In", "1b", 0, 0, 0.5]]}}, "notes_on_the_results": {"notes": ["The formation energy is relative to antiferromagnetic bcc Cr, fcc Pt and tetragonal In.", "In its magnetic order, a distortion shifts atoms by up to 0.04 Å, which is averaged out in the structure that is given."]}, "run_times": {"relaxation_and_ground_state": ["The learned potential PET-OMat, first guess at the structure, which DFT may not use (16 atoms): 10 s on 4 vCPUs (AMD EPYC).", "Our DFT code, r²SCAN single point, 5 runs (16 atoms, spin-polarised): from 9 s (32 k-points) to 35 s (200 k-points, light settings) on 4 vCPUs (AMD EPYC), summing to 1.9 min.", "Our DFT code, r²SCAN single point, 19 runs (spin-polarised): from 16 s (32 atoms, 98 k-points, light settings) to 8.2 min (64 atoms, 288 k-points) on 16 vCPUs, summing to 25 min.", "Our DFT code, r²SCAN relaxation, 4 runs (spin-polarised): from 16 s (16 atoms, 196 k-points, 5 steps) to 21 min (64 atoms, 288 k-points, 5 steps) on 16 vCPUs, summing to 25 min.", "Our DFT code, r²SCAN single point with band energies (64 atoms, 288 k-points, bands at 82 k-points, spin-polarised): 12 min on 16 vCPUs (AMD EPYC).", "Our DFT code, r²SCAN single point with density of states (64 atoms, 24 k-points, 192-point k-mesh for the density of states, spin-polarised): 4.8 min on 16 vCPUs (AMD EPYC).", "Our DFT code, r²SCAN+SOC single point with density of states (64 atoms, 24 k-points, 192-point k-mesh for the density of states): 14 min on 16 vCPUs (Intel Xeon).", "Together these used 22 vCPU-hours."]}}